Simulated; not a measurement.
{"formula": "Ca2RuO4", "space_group": "I4/mmm", "property": "band gap", "method": {"name": "HSE06, without phonons or spin–orbit coupling", "program": "dft", "known_error": "In our tests HSE06 and r²SCAN disagreed on which magnets are half-metals, as on Co₂MnSi and Co₂FeSi, and we have no test of one spin's gap against measurement."}, "notes": ["HSE06 exaggerates a metal's splitting of the spins, and can make a half-metal of one that really has no such gap, or no moments.", "The calculation keeps the crystal's symmetry, so it could miss a gap that needs orbitals or charges to order, or atoms to pair.", "Spin–orbit coupling, which is left out, can open a gap in a partly filled 4d or 5d shell.", "The remaining notes are on the crystal's structure and ground state.", "Without a U, r²SCAN can turn an insulating oxide or halide with moments into a metal.", "r²SCAN can give a metal moments that are too large, or that the real one lacks, and can choose the wrong order."], "caution": "The crystal's structure or ground state is in some doubt; see the notes after the results.", "structure": {"cell": {"a": 3.832, "c": 12}, "sites": [["Ca", "4e", 0, 0, 0.3527], ["Ru", "2a", 0, 0, 0], ["O", "4c", 0, 0.5, 0], ["O", "4e", 0, 0, 0.1688]], "relaxed_in": "r²SCAN", "starting_structure": "a calculated one from the Open Quantum Materials Database"}, "values": {"band_gap_eV": 0.0, "gap_of_one_spin_eV": 1.87}, "ground_state": {"method": "r²SCAN", "program": "dft", "energy_above_hull_meV_per_atom": 75, "band_gap_eV": 0.0, "magnetic_order": "ferromagnetic", "kind_of_order_is_decided_in_this_method": false}, "notes_on_the_results": {"notes": ["It is a half-metal in HSE06: the majority spin has a gap of 1.87 eV, with the Fermi level about 1.0 eV above the gap's lower edge.", "In r²SCAN it is a half-metal too.", "The remaining notes are on the crystal's structure and ground state.", "Another structure of this formula, a measured one (COD 1526044) in space group Pbca, lies 55 meV per atom below the crystal.", "The magnetic order is undecided, since the lowest states are too close to rank with confidence.", "The Ru ions lie on a symmetry axis and, by a rough count from the net moment, may have their d level partly filled, and no run started from a Jahn–Teller distortion that alternates from ion to ion. So r²SCAN could have missed a gap that needs such a distortion, or an order of the orbitals or charges.", "The ground state leaves out spin–orbit coupling, which is strong on Ru, and can change or remove the moments, and with them the order and any gap."]}, "run_times": {"this_property": ["HSE06 single point with band energies (7 atoms, 147 k-points, bands at 6 k-points, spin-polarised): 99 s on 16 vCPUs (AMD EPYC).", "PBEsol+U single point (7 atoms, 32 k-points, spin-polarised): 3 s on 4 vCPUs (AMD EPYC).", "PBEsol+U search for the lowest filling of the orbitals (7 atoms, 32 k-points, spin-polarised, light settings): 29 s on 4 vCPUs (AMD EPYC).", "PBEsol+U single point, 3 runs (7 atoms, 32 k-points, spin-polarised): 5 to 8 s each on 4 vCPUs (AMD EPYC), summing to 19 s.", "HSE06 single point with band energies (7 atoms, 147 k-points, bands at 6 k-points, spin-polarised): 43 s on 16 vCPUs (AMD EPYC).", "Together these used 41 vCPU-minutes."]}}